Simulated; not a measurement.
{"material": "amorphous SiO₂/largely crystalline HfO₂ with an oxide layer of 50% La and 50% Pm", "family": "dipole layers between amorphous silica and largely crystalline hafnia", "design": {"dopant": "La", "codopant": "Pm", "share": 50}, "added_cations_1e14_per_cm2": {"La": 3.63, "Pm": 3.63}, "method": "Learned potentials made this structure. NEP89 quenched the two films, and PET-MAD relaxed them, and then, with every mass set to 25 u, melted the middle of the stack at 5000 K, held it at 3200 K for 4.5 ps, cooled it to 1400 K in 9 ps and then to 100 K, and relaxed it. r²SCAN in our DFT code at 500 eV (PAW, Γ point, dipole correction) then relaxed it for up to 12 steps, towards 0.12 eV/Å. Atoms tagged 0 stayed where the potentials put them, and those tagged 2 moved as one body. The undoped stacks' and crystalline oxides' values were calculated beforehand in our DFT code, with the same PAW files. A threshold shift is the vacuum step of a blank, which is the same stack with a layer of HfO₂, less this stack's. The learned potential is poor for open 4f shells, so it melted La in place of Pm, and only the DFT relaxation tells the two apart. There Pm is trivalent, with its 4f electrons held in the core, so their levels are left out of the gap.", "check_against_measurements": "This method missed its check: for six elements, differences between mean shifts were 0.32 V off, where 0.25 was allowed and predicting no change gives 0.44. That supports a large change's direction, and not its size. The other quantities are unchecked. No measured shift was compared for Pm.", "limits": "There is no silicon channel, gate metal or fixed charge, and the layer was put at the interface by hand. The potentials have no explicit long-range electrostatics. PET-MAD's energies favour large dipoles more than r²SCAN's do, so it probably exaggerates differences between layers. The slab's free faces can set its gap. The melt's height is fixed by an assumed volume for each oxide, which the added thickness mostly repeats.", "note": "This is one small glass. Its step scatters from glass to glass by 0.6 to 1.2 V, depending on the layer, so only the mean of many is a prediction. A state's shares are as our DFT code divides it among the atoms, and another division would give other shares.", "caution": "Some of these results are doubtful; see the notes after them.", "zero_of_the_shifts": "The blank only adds HfO₂ to HfO₂, which should shift nothing, yet its vacuum step lies 0.26 ± 0.05 V from that of the stack with no layer, for an unknown cause. So the zero of these shifts is unsure by about that much, and those from the blank were mostly more negative than the measured ones.", "threshold_shift_of_all_cells_V": {"mean": -0.675, "standard_error": 0.064, "cells": 128, "mean_from_the_stack_with_no_layer": -0.411}, "r2SCAN": {"vacuum_step_hafnia_less_silica_eV": -1.303, "slab_gap_eV": 3.902, "highest_filled_state_shares": {"Si": 0.02, "O": 0.94, "Hf": 0.01, "Pm": 0.01, "La": 0.02}, "lowest_empty_state_shares": {"Si": 0.0, "O": 0.43, "Hf": 0.47, "Pm": 0.05, "La": 0.04}, "threshold_shift_V": -0.115, "largest_force_left_eV_per_angstrom": 0.111, "dopants": {"La": {"effective_coordination_number": 5.83, "oxygen_bond_angstrom": 2.471, "share_of_its_oxygens_on_Si": 0.36, "share_of_its_oxygens_on_Hf": 0.68}, "Pm": {"effective_coordination_number": 5.66, "oxygen_bond_angstrom": 2.398, "share_of_its_oxygens_on_Si": 0.33, "share_of_its_oxygens_on_Hf": 0.62}}, "Si_O_Si_bridges": 43, "oxygens_on_one_Si": 10, "O_O_bonds": 0}, "structure_from_the_learned_potentials": {"cell_angstrom": [10.5, 10.5, 29.0], "elements": "Si O O Si Si Si Si O O Si Si O Si O O O O O O Si O O Si O O O O Si O Si O Si O O O O O O Si O O O Si O Si O Si Si O Si O Si Si O O Si O O O O O O O Si O Si O O O O O O O O O Hf Hf Hf O O O Hf O Hf O Hf O Hf Hf Hf O O O Hf O O Hf Hf O O Hf Hf O O O Hf O O Hf O O Hf O O O O O Hf Hf O O Hf O O Hf O O Hf Hf O O O O O O O O O O O Hf O O O O O Pm La O O O O O O O Pm O O Pm La Pm O La La", "tags": "00011000001101010111011001100101111101110100111110001101111001001010101012121222221222212211211211212121112211121121212211221222211121121121112211111111111111111111", "positions_angstrom": [[0.76, 0.581, 5.702], [4.452, 4.374, 7.868], [8.65, 3.185, 6.591], [6.334, 6.34, 13.204], [10.006, 5.342, 10.062], [4.683, 7.5, 6.401], [5.706, 1.906, 5.794], [0.191, 9.733, 6.408], [2.17, 0.05, 5.049], [8.631, 1.666, 6.002], [6.165, 7.112, 10.294], [4.543, 7.526, 10.199], [9.533, 9.768, 7.551], [1.962, 4.442, 13.396], [4.379, 6.017, 5.788], [1.022, 2.083, 13.902], [1.183, 1.844, 6.627], [2.679, 1.805, 11.774], [8.809, 5.213, 11.161], [9.43, 10.298, 11.791], [5.341, 3.475, 5.53], [5.853, 10.274, 9.175], [8.904, 5.15, 12.787], [3.704, 10.429, 7.304], [3.813, 7.754, 7.757], [5.503, 10.108, 11.88], [10.203, 6.905, 9.56], [9.352, 4.511, 7.194], [2.787, 3.875, 5.891], [1.308, 5.612, 12.454], [4.206, 8.718, 5.411], [1.391, 3.526, 14.604], [10.344, 9.609, 8.941], [10.348, 5.843, 13.216], [8.98, 10.267, 13.331], [8.012, 0.215, 10.976], [7.197, 1.58, 5.251], [7.03, 8.423, 10.622], [3.237, 4.338, 8.973], [5.617, 5.224, 14.07], [8.646, 0.603, 7.244], [3.716, 3.823, 10.406], [1.56, 3.396, 6.838], [2.054, 3.38, 8.384], [3.232, 7.37, 9.212], [5.854, 7.825, 13.651], [0.322, 8.386, 9.908], [3.992, 2.294, 10.918], [1.98, 8.28, 9.782], [7.62, 7.162, 7.55], [9.89, 1.242, 5.008], [4.726, 0.668, 8.334], [6.537, 9.964, 10.644], [5.31, 2.278, 11.796], [8.622, 8.436, 7.547], [1.484, 1.132, 12.586], [6.911, 6.598, 8.942], [3.933, 1.414, 9.525], [6.161, 6.136, 11.586], [9.582, 4.357, 8.791], [0.354, 4.46, 6.559], [10.194, 8.899, 11.325], [4.675, 0.869, 5.074], [4.265, 4.461, 6.243], [0.141, 0.927, 11.673], [3.661, 10.243, 5.679], [2.7, 5.858, 9.13], [8.454, 5.859, 6.966], [2.255, 6.895, 12.454], [5.608, 1.663, 7.411], [8.491, 3.744, 13.431], [6.298, 7.531, 6.663], [2.254, 4.81, 19.21], [6.556, 1.472, 23.989], [5.015, 1.687, 20.206], [5.118, 1.471, 22.464], [5.041, 10.086, 19.181], [10.373, 4.966, 22.459], [6.23, 10.22, 22.177], [9.0, 4.965, 23.928], [3.704, 6.726, 21.984], [10.368, 1.47, 22.46], [5.758, 1.161, 17.729], [5.115, 8.472, 22.469], [3.702, 10.224, 21.981], [7.703, 10.219, 23.561], [8.962, 3.21, 21.976], [3.481, 6.534, 19.793], [7.706, 6.718, 23.562], [7.706, 3.215, 23.559], [7.022, 6.83, 16.297], [0.014, 8.633, 20.433], [3.744, 8.476, 23.941], [1.192, 4.651, 17.288], [4.344, 6.732, 18.046], [8.956, 6.72, 21.977], [2.575, 8.065, 17.029], [0.721, 1.267, 18.472], [1.304, 8.471, 23.988], [10.155, 5.013, 20.332], [2.453, 6.72, 23.566], [6.114, 3.023, 18.807], [6.239, 3.219, 22.168], [10.18, 5.926, 17.645], [9.896, 1.349, 20.269], [3.298, 3.168, 19.905], [0.989, 3.218, 22.168], [6.561, 4.966, 23.989], [9.102, 3.31, 19.833], [8.342, 1.412, 15.783], [2.277, 6.071, 16.487], [2.455, 3.218, 23.563], [2.559, 3.448, 15.759], [1.806, 7.404, 18.961], [0.982, 6.72, 22.175], [4.894, 8.295, 20.212], [0.98, 10.221, 22.175], [10.366, 6.845, 19.498], [2.451, 10.222, 23.565], [8.996, 8.47, 23.932], [5.493, 10.384, 14.934], [9.004, 9.869, 19.901], [3.746, 1.471, 23.938], [3.711, 3.217, 21.98], [7.582, 0.292, 17.312], [6.231, 6.721, 22.178], [1.309, 4.968, 23.989], [10.367, 8.471, 22.461], [5.122, 4.968, 22.465], [7.162, 10.279, 19.477], [4.121, 3.15, 18.078], [9.602, 10.473, 18.042], [8.952, 10.221, 21.975], [4.739, 4.921, 20.262], [2.171, 1.598, 19.716], [6.556, 8.47, 23.992], [6.059, 9.134, 17.605], [6.329, 4.487, 17.421], [1.303, 1.474, 23.99], [7.96, 2.265, 18.379], [5.979, 8.546, 15.65], [5.687, 2.706, 15.229], [3.75, 4.969, 23.934], [8.996, 1.465, 23.934], [3.453, 9.775, 17.973], [8.124, 9.262, 15.932], [6.592, 1.297, 13.368], [3.966, 1.333, 16.234], [8.682, 7.825, 18.944], [0.845, 5.012, 10.973], [1.943, 10.28, 13.362], [3.947, 8.124, 15.536], [0.092, 3.13, 18.312], [1.475, 1.046, 16.695], [0.817, 8.559, 16.179], [6.667, 6.582, 18.723], [0.16, 4.082, 15.529], [7.42, 4.333, 19.792], [10.358, 0.103, 15.24], [4.486, 5.013, 16.004], [7.798, 3.612, 15.703], [7.962, 6.304, 13.514], [9.26, 7.264, 15.792], [3.662, 8.662, 12.923]]}, "structure_after_r2SCAN": {"cell_angstrom": [10.5, 10.5, 29.0], "elements": "Si O O Si Si Si Si O O Si Si O Si O O O O O O Si O O Si O O O O Si O Si O Si O O O O O O Si O O O Si O Si O Si Si O Si O Si Si O O Si O O O O O O O Si O Si O O O O O O O O O Hf Hf Hf O O O Hf O Hf O Hf O Hf Hf Hf O O O Hf O O Hf Hf O O Hf Hf O O O Hf O O Hf O O Hf O O O O O Hf Hf O O Hf O O Hf O O Hf Hf O O O O O O O O O O O Hf O O O O O Pm La O O O O O O O Pm O O Pm La Pm O La La", "tags": "00011000001101010111011001100101111101110100111110001101111001001010101012121222221222212211211211212121112211121121212211221222211121121121112211111111111111111111", "positions_angstrom": [[0.76, 0.581, 5.702], [4.452, 4.374, 7.868], [8.65, 3.185, 6.591], [6.218, 6.167, 13.02], [10.012, 5.393, 9.974], [4.683, 7.5, 6.401], [5.706, 1.906, 5.794], [0.191, 9.733, 6.408], [2.17, 0.05, 5.049], [8.631, 1.666, 6.002], [6.132, 7.002, 10.24], [4.53, 7.482, 10.189], [9.533, 9.768, 7.551], [1.8, 4.397, 13.302], [4.379, 6.017, 5.788], [0.679, 2.059, 13.646], [1.183, 1.844, 6.627], [2.572, 1.809, 11.707], [8.766, 5.39, 11.0], [9.364, 10.261, 11.538], [5.341, 3.475, 5.53], [5.814, 10.148, 9.049], [8.829, 5.223, 12.603], [3.704, 10.429, 7.304], [3.813, 7.754, 7.757], [5.517, 10.056, 11.712], [10.28, 6.912, 9.399], [9.352, 4.511, 7.194], [2.787, 3.875, 5.891], [1.228, 5.62, 12.382], [4.206, 8.718, 5.411], [1.045, 3.463, 14.399], [10.38, 9.627, 8.914], [10.254, 5.918, 13.103], [8.81, 10.314, 13.039], [8.013, 0.105, 10.63], [7.197, 1.58, 5.251], [7.003, 8.298, 10.606], [3.235, 4.335, 8.969], [5.698, 4.99, 13.953], [8.646, 0.603, 7.244], [3.698, 3.818, 10.404], [1.56, 3.396, 6.838], [2.054, 3.38, 8.384], [3.23, 7.353, 9.197], [5.584, 7.594, 13.401], [0.351, 8.376, 9.843], [3.942, 2.288, 10.925], [2.012, 8.3, 9.779], [7.62, 7.162, 7.55], [9.89, 1.242, 5.008], [4.726, 0.668, 8.334], [6.536, 9.847, 10.487], [5.216, 2.234, 11.843], [8.622, 8.436, 7.547], [1.318, 1.117, 12.413], [6.882, 6.538, 8.885], [3.955, 1.391, 9.54], [6.091, 5.903, 11.42], [9.582, 4.357, 8.791], [0.354, 4.46, 6.559], [10.147, 8.819, 11.246], [4.675, 0.869, 5.074], [4.265, 4.461, 6.243], [0.075, 0.869, 11.384], [3.661, 10.243, 5.679], [2.679, 5.852, 9.111], [8.454, 5.859, 6.966], [2.211, 6.861, 12.385], [5.608, 1.663, 7.411], [8.391, 3.815, 13.183], [6.298, 7.531, 6.663], [2.006, 4.653, 18.824], [6.301, 1.313, 23.534], [4.749, 1.558, 19.785], [4.863, 1.312, 22.008], [4.765, 9.967, 18.801], [10.119, 4.807, 22.004], [5.975, 10.06, 21.722], [8.746, 4.806, 23.472], [3.45, 6.567, 21.529], [10.113, 1.311, 22.005], [5.444, 1.016, 17.345], [4.861, 8.313, 22.014], [3.448, 10.065, 21.526], [7.448, 10.06, 23.106], [8.708, 3.051, 21.521], [3.226, 6.391, 19.365], [7.451, 6.559, 23.107], [7.452, 3.056, 23.104], [6.857, 6.722, 16.009], [-0.228, 8.541, 19.981], [3.49, 8.317, 23.486], [0.872, 4.584, 17.007], [4.082, 6.576, 17.615], [8.701, 6.561, 21.522], [2.282, 7.965, 16.647], [0.445, 1.12, 18.097], [1.049, 8.312, 23.533], [9.921, 4.841, 19.902], [2.198, 6.561, 23.111], [5.836, 2.945, 18.38], [5.984, 3.06, 21.713], [9.846, 5.865, 17.324], [9.614, 1.21, 19.834], [3.043, 3.006, 19.473], [0.735, 3.059, 21.713], [6.307, 4.807, 23.534], [8.823, 3.181, 19.394], [8.01, 1.368, 15.351], [1.933, 5.988, 16.109], [2.2, 3.059, 23.108], [2.166, 3.33, 15.594], [1.525, 7.228, 18.58], [0.728, 6.561, 21.72], [4.657, 8.12, 19.782], [0.726, 10.062, 21.72], [10.026, 6.725, 19.169], [2.196, 10.062, 23.11], [8.742, 8.311, 23.477], [5.175, 10.18, 14.556], [8.693, 9.714, 19.452], [3.491, 1.312, 23.483], [3.457, 3.058, 21.525], [7.282, 0.243, 16.897], [5.976, 6.562, 21.723], [1.055, 4.809, 23.534], [10.112, 8.312, 22.006], [4.868, 4.809, 22.01], [6.881, 10.225, 19.066], [3.861, 3.024, 17.645], [9.297, 10.359, 17.587], [8.698, 10.062, 21.52], [4.51, 4.758, 19.807], [1.922, 1.441, 19.302], [6.302, 8.31, 23.536], [5.785, 8.982, 17.269], [6.018, 4.406, 16.994], [1.049, 1.315, 23.535], [7.664, 2.166, 17.943], [5.78, 8.386, 15.367], [5.39, 2.504, 14.905], [3.495, 4.81, 23.478], [8.742, 1.306, 23.479], [3.169, 9.643, 17.598], [7.82, 9.203, 15.506], [6.461, 1.048, 13.254], [3.653, 1.193, 15.833], [8.307, 7.698, 18.685], [0.796, 5.005, 10.911], [1.754, 10.297, 13.246], [3.696, 7.997, 15.214], [-0.175, 2.984, 17.923], [1.173, 0.912, 16.32], [0.535, 8.529, 15.806], [6.369, 6.437, 18.271], [-0.198, 4.066, 15.256], [7.175, 4.273, 19.327], [10.04, 0.056, 14.975], [4.099, 4.885, 15.65], [7.365, 3.597, 15.244], [7.845, 6.356, 13.306], [9.107, 7.168, 15.433], [3.546, 8.717, 12.743]]}, "notes_on_the_results": {"known_limit": "Where our DFT code holds a lanthanide's 4f shell in the core, it uses pslibrary's PAW files with an added f projector. That projector was set by agreement with VASP, so a repeat in VASP isn't wholly independent. "}, "run_times": ["melt and quench of 2 cells with the learned potential PET-MAD, 64 runs (164 atoms): 2,078 to 4,706 s each on 4 vCPUs (AMD EPYC, Intel Xeon).", "r²SCAN relaxation in our DFT code, 128 runs (164 atoms): 149 to 1,070 s each on 16 vCPUs (AMD EPYC, Intel Xeon).", "HSE06 single point in our DFT code, 4 runs (164 atoms): 526 to 915 s each on 16 vCPUs (AMD EPYC, Intel Xeon)."]}